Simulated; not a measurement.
{"formula": "C10H10Ag3N3O12S2", "space_group": "Pc", "property": "effective masses", "method": {"name": "r²SCAN+rVV10 without spin–orbit coupling or phonons, as the bare bands' conductivity masses, averaged over each edge's carriers at 300 K", "program": "The DFT code and BoltzTraP2 26.3.1"}, "notes": ["A carrier's mass is the harmonic mean over directions.", "The distance to the next band is the least at one k-point, among the states within 0.1 eV of the edge.", "A density-of-states mass gives the effective density of states at 300 K, and can lie under the conductivity mass where a band isn't parabolic.", "Values are capped at 50 mₑ. A heavier mass is only rough, and the interpolation's noise can make it far too light.", "Coordinates of k are in the reciprocal axes of the conventional cell.", "The remaining notes are on the crystal's structure and ground state.", "r²SCAN+rVV10 puts Cu's and Ag's filled d levels too high, so such a compound's gap is typically 0.6 to 1.1 eV too narrow, and can close."], "caution": "Some of these results are doubtful; see the notes after them.", "values": {"electron_mass_mₑ": 6.1, "electron_masses_by_direction_mₑ": {"along b": 3.5, "along c": 5.4, "normal to the bc plane": "over 50"}, "electron_density_of_states_mass_mₑ": 5.3, "effective_density_of_conduction_states_at_300_K_per_cm3": 3.1e+20, "conduction_bottom_at": "zone-boundary point k = (0.5, 0, 0)", "distance_to_the_next_conduction_band_eV": 0.0, "hole_mass_mₑ": 6.7, "hole_masses_by_direction_mₑ": {"along b": 3.8, "at 16° from [101]": 7.0, "at 8° from [10−1]": 24}, "hole_density_of_states_mass_mₑ": 5.4, "effective_density_of_valence_states_at_300_K_per_cm3": 3.1e+20, "valence_top_at": "zone-boundary point k = (0.5, 0.5, 0)", "distance_to_the_next_valence_band_eV": 0.0}, "structure": {"cell": {"a": 11.554, "b": 5.245, "c": 16.638, "beta": 123.29}, "sites": [["Ag", "2a", 0, 0.0851, 0], ["Ag", "2a", 0.1508, 0.2443, 0.4206], ["Ag", "2a", 0.2688, 0.2246, 0.8468], ["C", "2a", 0.4507, -0.0096, 0.724], ["C", "2a", 0.4727, 0.2168, 0.1843], ["C", "2a", 0.5771, 0.216, 0.5231], ["C", "2a", 0.5917, 0.4296, 0.4766], ["C", "2a", 0.6006, 0.3474, 0.2376], ["C", "2a", 0.6781, 0.0508, 0.369], ["C", "2a", 0.6819, 0.1482, 0.6137], ["C", "2a", 0.7014, 0.2662, 0.3275], ["C", "2a", 0.8051, 0.2924, 0.663], ["C", "2a", 0.8176, 0.4999, 0.1186], ["O", "2a", 0.0179, 0.3709, 0.526], ["O", "2a", 0.0513, 0.3917, 0.8079], ["O", "2a", 0.1081, 0.3543, 0.1416], ["O", "2a", 0.1625, 0.2426, 0.6726], ["O", "2a", 0.2319, 0.1281, 0.0306], ["O", "2a", 0.2738, 0.2222, 0.328], ["O", "2a", 0.3107, 0.429, 0.5697], ["O", "2a", 0.4166, 0.2807, 0.0137], ["O", "2a", 0.5018, 0.4987, 0.8917], ["O", "2a", 0.7636, 0.0347, 0.9519], ["O", "2a", 0.8769, 0.2506, 0.8385], ["O", "2a", 0.9735, 0.0516, 0.2786], ["N", "2a", 0.0969, 0.4176, 0.6139], ["N", "2a", 0.5511, 0.0669, 0.8133], ["N", "2a", 0.7138, 0.4386, 0.0286], ["H", "2a", 0.2088, 0.2697, 0.2603], ["H", "2a", 0.3609, 0.3133, 0.3483], ["H", "2a", 0.3561, 0.101, 0.687], ["H", "2a", 0.4819, 0.1079, 0.4855], ["H", "2a", 0.5338, 0.2264, 0.842], ["H", "2a", 0.6188, 0.5121, 0.2065], ["H", "2a", 0.6703, -0.0161, 0.6483], ["H", "2a", 0.7272, 0.2812, -0.0041], ["H", "2a", 0.7999, 0.3636, 0.3693], ["H", "2a", 0.9075, 0.3765, 0.1527], ["S", "2a", 0.3475, 0.306, 0.0656], ["S", "2a", 0.937, 0.2147, 0.7816]], "relaxed_in": "r²SCAN+rVV10", "starting_structure": "a measured one from the Crystallography Open Database"}, "ground_state": {"method": "r²SCAN+rVV10", "program": "dft", "energy_above_hull_meV_per_atom": 316, "magnetic_order": "none"}, "notes_on_the_results": {"notes": ["Electrons, whose edge lies at the zone-boundary point k = (0.5, 0, 0): 3.49 mₑ along b, 5.36 along c and 56 normal to the bc plane, with a harmonic mean of 6.11. Their density-of-states mass, with all bands and valleys, is 5.31 mₑ. At the edge's own wavevector, the next band lies 0.10 eV higher. Among the states within 0.1 eV of the edge, that vertical distance falls to zero.", "The remaining notes are on the crystal's structure and ground state.", "Its volume ends 5% smaller than in the measured structure from which it began."], "on_the_method": {"known_error": "We have no test on bands as narrow as its electrons' and holes', whose masses depend strongly on the functional, and whose real carriers often hop as small polarons."}}, "run_times": {"this_property": ["r²SCAN+rVV10 single point with band energies, 5 runs (80 atoms, 12 k-points): from 35 s (bands at 25 k-points) to 5.9 min (bands at 320 k-points) on 16 vCPUs (AMD EPYC), summing to 15 min.", "BoltzTraP2, band interpolation and Boltzmann transport (80 atoms, 14 bands, 165 irreducible k-points): 6 s on 4 vCPUs (AMD EPYC).", "Together these used 4.1 vCPU-hours."]}}